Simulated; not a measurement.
{"formula": "InTaO4", "space_group": "P2/c", "property": "relaxed structure and ground state", "method": {"name": "RPBE", "program": "dft", "in_general": "The crystal is relaxed with density functional theory in a plane-wave PAW code, using RPBE, a GGA functional, with spin. DFT starts from a learned potential's guess (PET-MAD or PET-OMat) where that lies near the starting structure, and from the starting structure too where the guess goes far. A few collinear magnetic orders are tried wherever a moment survives, and the relaxation keeps the starting symmetry unless such an order lowers it. All this is at 0 K, for perfectly ordered crystals, without zero-point energy, spin–orbit coupling, a Hubbard U or long-range dispersion forces."}, "structure": {"cell": {"a": 4.922, "b": 5.933, "c": 5.256, "beta": 91.48}, "sites": [["In", "2e", 0, 0.1762, 0.25], ["Ta", "2f", 0.5, 0.6704, 0.25], ["O", "4g", 0.2412, 0.1247, 0.6008], ["O", "4g", 0.2882, 0.3955, 0.0631]], "relaxed_in": "RPBE", "starting_structure": "a measured one from the Crystallography Open Database", "before_relaxation": {"space_group": "P2/c", "cell": {"a": 4.83, "b": 5.775, "c": 5.157, "beta": 91.43}, "sites": [["In", "2e", 0, 0.1784, 0.25], ["Ta", "2f", 0.5, 0.674, 0.25], ["O", "4g", 0.2398, 0.1191, 0.5986], ["O", "4g", 0.2848, 0.397, 0.0632]]}}, "values": {"volume_Å3_per_atom": 12.78, "density_g_per_cm3": 7.79, "formation_energy_eV_per_atom": -2.174, "band_gap_eV": 3.47, "least_direct_gap_eV": 3.64, "magnetic_order": "none"}, "measured": ["Measured at an unlisted temperature: a = 4.830 Å, b = 5.775 Å, c = 5.157 Å and β = 91.43° (Malingowski et al., Inorganic Chemistry, 2012; COD 4329321). The relaxed volume is 6.7% larger. In the measured cell, the relaxed fractional coordinates put every atom within 0.04 Å of its measured place."], "notes_on_the_results": {"notes": ["Relaxed InTaO₄: space group P2/c, 12 atoms in the primitive cell, 12.78 Å³ per atom, 7.79 g/cm³", "Neighbours: In has 6 O (2 at 2.18, 2 at 2.19 and 2 at 2.29 Å) [InO₆ octahedron, angles 78 to 107°]. Ta has 6 O (2 at 1.91, 2 at 2.01 and 2 at 2.16 Å) [TaO₆ octahedron, uneven bonds, angles 75 to 101°]. O1 has 1 Ta at 1.91 Å and 2 In at 2.19 and 2.29 Å. O2 has 2 Ta at 2.01 and 2.16 Å and 1 In at 2.18 Å. The shortest Ta–Ta distance is 3.32 Å, In–In 3.36 Å and In–Ta 3.67 Å.", "Formation energy: −2.174 eV per atom, from tetragonal In (space group I4/mmm), bcc Ta (space group Im-3m) and O₂ molecules.", "Magnetism: no moments survive from a start with parallel spins.", "Band gap (RPBE): 3.47 eV, indirect, from a point near k = (0.34, 0, −0.27) to a point near k = (0.13, 0, 0.46). The least direct gap is 3.64 eV, at Γ. Here k is in the reciprocal axes of the conventional cell."]}, "run_times": {"this_calculation": ["RPBE single point, 2 runs (12 atoms): 6 s (256 k-points) and 7 s (72 k-points, spin-polarised) on 4 vCPUs (AMD EPYC).", "RPBE relaxation (12 atoms, 72 k-points, 8 steps): 74 s on 4 vCPUs (Intel Xeon).", "RPBE single point with band energies, 3 runs (12 atoms, 60 k-points): from 4 s (bands at 36 k-points) to 9 s (bands at 149 k-points) on 4 vCPUs (AMD EPYC), summing to 17 s.", "Together these used 6.9 vCPU-minutes."]}}